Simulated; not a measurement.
{"formula": "La3ScAl2O9", "space_group": "P-3m1", "property": "orbital make-up of the electronic states", "method": {"name": "r²SCAN, with Löwdin's projections of the states", "program": "our DFT code", "known_error": "In our tests on 61 crystals, our DFT code and VASP agreed within 0.05 eV on a centre and 1 point on a share nine times in ten, but another choice of orbitals often changes a share by 10 to 60% of itself, and typically moves a centre by 0.1 eV, or by 0.3 for an early metal's d and 0.7 for a metal's p."}, "notes": ["Our DFT code projects the states on free atoms' orbitals, made orthogonal by Löwdin's method, and our own script averages over energy, so counts and shares are approximate.", "A shell's centre is the mean energy of the middle 80% of its filled states, over all its element's atoms, and its marks are the means around their 10% and 90% points. Its count includes its share of the bonds, so a formally empty shell has one too.", "What a shell has below the lowest energy that is counted, as in the 2s bands of N, O and F, is left out, so its count can be short.", "Energies are from the valence-band top, and states are counted down to −12 eV. A shell may have gaps between its marks, so its centre is a mean and needn't be a level. Weight in a distant band can pull a mark far out, and the centre too.", "The shares of the highest filled and the lowest empty state are means over any states that are degenerate with them. Those within 0.3 eV can differ, since a flatter band nearby can outweigh that state.", "The rest of the states lies in shells that aren't named, such as most elements' outer s, or in no orbital, as between the atoms. Most metals' empty p shells aren't projected on, so their neighbours' counts and shares take in part of that weight.", "The d shells of La and Sc are wide enough to take in part of the neighbours' states, so their weight in the filled states can be too high.", "The f shell of La is empty in the free atom, so its count is mixed in from other states, and its weight in the filled states depends much on the projection.", "r²SCAN puts the empty f levels of La too low, so their share of the lowest empty states can be too high.", "The remaining notes are on the crystal's structure and ground state.", "The gap in r²SCAN is typically 20 to 30% too narrow, by our tests."], "values": {"filled_shells": {"La 5d": {"electrons_per_atom": 1.1, "centre_eV": -2.55, "lower_mark_eV": -4.1, "upper_mark_eV": -0.9}, "La 4f": {"electrons_per_atom": 0.2, "centre_eV": -1.55, "lower_mark_eV": -3.6, "upper_mark_eV": -0.4}, "Sc 3d": {"electrons_per_atom": 1.3, "centre_eV": -2.77, "lower_mark_eV": -4.3, "upper_mark_eV": -1.3}, "Al 3p": {"electrons_per_atom": 0.6, "centre_eV": -3.68, "lower_mark_eV": -4.9, "upper_mark_eV": -2.0}, "O 2p": {"electrons_per_atom": 5.0, "centre_eV": -2.07, "lower_mark_eV": -4.2, "upper_mark_eV": -0.5}}, "shares_within_0.3_eV_of_the_valence_band_top_percent": {"O 2p": 94, "La 5d": 2, "La 4f": 2, "the rest": 1}, "shares_within_0.3_eV_of_the_conduction_band_bottom_percent": {"La 5d": 81, "La 4f": 12, "O 2p": 1, "Sc 3d": 1, "the rest": 6}, "shares_of_the_highest_filled_state_percent": {"O 2p": 94, "La 4f": 5, "the rest": 1}, "shares_of_the_lowest_empty_state_percent": {"La 5d": 93, "the rest": 7}}, "structure": {"cell": {"a": 5.464, "c": 6.724}, "sites": [["La", "1a", 0, 0, 0], ["La", "2d", "1/3", "2/3", 0.325], ["Sc", "1b", 0, 0, 0.5], ["Al", "2d", "1/3", "2/3", 0.8386], ["O", "3e", 0.5, 0, 0], ["O", "6i", 0.173, 0.827, 0.6782]], "relaxed_in": "r²SCAN", "starting_structure": "a calculated one from the Alexandria database"}, "ground_state": {"method": "r²SCAN", "program": "our DFT code", "energy_above_hull_meV_per_atom": 51, "magnetic_order": "none"}, "run_times": {"this_property": ["Our DFT code, r²SCAN single point with density of states (15 atoms, 144 k-points, 1,296-point k-mesh for the density of states): 17 s on 16 vCPUs (AMD EPYC)."]}}